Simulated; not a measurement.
{"material": "amorphous SiO₂/largely crystalline HfO₂ with an oxide layer of 75% Sm and 25% Rb", "family": "dipole layers between amorphous silica and largely crystalline hafnia", "design": {"dopant": "Rb", "codopant": "Sm", "share": 75}, "added_cations_1e14_per_cm2": {"Rb": 1.81, "Sm": 5.44}, "method": "Learned potentials made this structure. NEP89 quenched the two films, and PET-MAD relaxed them, and then, with every mass set to 25 u, melted the middle of the stack at 5000 K, held it at 3200 K for 4.5 ps, cooled it to 1400 K in 9 ps and then to 100 K, and relaxed it. r²SCAN in our DFT code at 500 eV (PAW, Γ point, dipole correction) then relaxed it for up to 12 steps, towards 0.12 eV/Å. Atoms tagged 0 stayed where the potentials put them, and those tagged 2 moved as one body. The undoped stacks' and crystalline oxides' values were calculated beforehand in our DFT code, with the same PAW files. A threshold shift is the vacuum step of a blank, which is the same stack with a layer of HfO₂, less this stack's. The learned potential is poor for open 4f shells, so it melted Y in place of Sm, and only the DFT relaxation tells the two apart. There Sm is trivalent, with its 4f electrons held in the core, so their levels are left out of the gap.", "check_against_measurements": "This method missed its check: for six elements, differences between mean shifts were 0.32 V off, where 0.25 was allowed and predicting no change gives 0.44. That supports a large change's direction, and not its size. The other quantities are unchecked. No measured shift was compared for Rb. No measured shift was compared for Sm.", "limits": "There is no silicon channel, gate metal or fixed charge, and the layer was put at the interface by hand. The potentials have no explicit long-range electrostatics. PET-MAD's energies favour large dipoles more than r²SCAN's do, so it probably exaggerates differences between layers. The slab's free faces can set its gap. The melt's height is fixed by an assumed volume for each oxide, which the added thickness mostly repeats.", "note": "This is one small glass. Its step scatters from glass to glass by 0.6 to 1.2 V, depending on the layer, so only the mean of many is a prediction. A state's shares are as our DFT code divides it among the atoms, and another division would give other shares.", "caution": "Some of these results are doubtful; see the notes after them.", "zero_of_the_shifts": "The blank only adds HfO₂ to HfO₂, which should shift nothing, yet its vacuum step lies 0.26 ± 0.05 V from that of the stack with no layer, for an unknown cause. So the zero of these shifts is unsure by about that much, and those from the blank were mostly more negative than the measured ones.", "threshold_shift_of_all_cells_V": {"mean": -0.799, "standard_error": 0.088, "cells": 126, "mean_from_the_stack_with_no_layer": -0.53}, "r2SCAN": {"vacuum_step_hafnia_less_silica_eV": 0.098, "slab_gap_eV": 4.115, "highest_filled_state_shares": {"Si": 0.0, "O": 0.95, "Hf": 0.05, "Rb": 0.0, "Sm": 0.0}, "lowest_empty_state_shares": {"Si": 0.32, "O": 0.66, "Hf": 0.0, "Rb": 0.0, "Sm": 0.01}, "threshold_shift_V": -1.626, "largest_force_left_eV_per_angstrom": 0.099, "dopants": {"Rb": {"effective_coordination_number": 7.13, "oxygen_bond_angstrom": 3.073, "share_of_its_oxygens_on_Si": 0.35, "share_of_its_oxygens_on_Hf": 0.65}, "Sm": {"effective_coordination_number": 5.37, "oxygen_bond_angstrom": 2.335, "share_of_its_oxygens_on_Si": 0.57, "share_of_its_oxygens_on_Hf": 0.48}}, "Si_O_Si_bridges": 42, "oxygens_on_one_Si": 12, "O_O_bonds": 0}, "structure_from_the_learned_potentials": {"cell_angstrom": [10.5, 10.5, 30.0], "elements": "Si O O O O O O O O O Si O Si O O Si Si Si O O O O Si O O O O O Si O O Si O O O Si Si O O O O O O O O Si O Si O O Si Si Si O Si Si Si Si O O Si O O Si O O O Si O O Si O O O Hf Hf Hf O O Hf Hf O O O O Hf O O O Hf O O Hf O O O Hf O O Hf Hf Hf O Hf O O O O Hf O Hf O O O Hf Hf O O O O Hf O Hf O Hf O O O O Hf O O O O O O O Hf O O O O Hf Hf O O Rb Sm O O Sm O Sm O O Rb O Sm O Sm Sm O", "tags": "101111111000101100001001001001001111110001001000101111111000110011000111211211111111222211121212121221211221222221112122212122121222112111211222111111111111111111", "positions_angstrom": [[3.544, 2.117, 11.72], [1.604, 3.578, 8.903], [8.017, 9.576, 9.938], [1.86, 8.845, 10.641], [0.3, 5.07, 10.631], [7.85, 0.741, 11.939], [7.511, 8.821, 12.632], [4.941, 2.474, 12.465], [5.716, 9.953, 10.94], [5.848, 6.997, 9.265], [1.526, 3.075, 7.37], [8.261, 9.441, 5.638], [9.588, 1.303, 11.524], [1.726, 1.472, 7.304], [2.152, 6.442, 12.916], [1.292, 5.947, 14.219], [8.939, 3.014, 6.284], [4.393, 4.19, 7.312], [9.164, 0.213, 7.761], [5.529, 4.785, 6.253], [4.051, 1.423, 10.272], [5.599, 0.946, 6.467], [9.341, 0.075, 6.144], [0.355, 7.241, 14.762], [7.541, 5.536, 7.823], [2.897, 3.779, 6.706], [2.733, 1.11, 12.686], [0.413, 10.182, 5.882], [8.28, 0.438, 9.082], [2.368, 5.764, 15.438], [4.138, 5.215, 8.544], [7.196, 8.347, 6.271], [0.278, 2.526, 11.239], [2.027, 9.187, 15.497], [0.624, 7.13, 9.059], [0.627, 8.86, 14.75], [1.822, 8.24, 9.138], [4.756, 5.866, 13.223], [1.435, 9.415, 8.122], [3.192, 10.084, 6.234], [8.231, 4.339, 5.581], [10.282, 10.322, 11.198], [5.116, 2.912, 8.007], [6.744, 0.899, 8.797], [8.569, 6.573, 9.876], [7.1, 5.345, 6.263], [7.702, 2.66, 7.308], [7.386, 6.855, 8.766], [10.258, 7.602, 11.502], [7.171, 6.848, 5.583], [1.158, 3.657, 10.486], [4.276, 6.563, 9.389], [0.591, 9.018, 11.649], [8.963, 1.596, 9.946], [5.038, 0.285, 9.797], [10.187, 6.543, 10.258], [7.308, 9.788, 11.407], [1.708, 10.411, 6.866], [7.702, 8.119, 7.8], [9.097, 1.572, 5.493], [4.976, 2.379, 14.135], [3.568, 3.056, 14.624], [4.488, 10.1, 8.463], [6.295, 1.896, 7.605], [3.273, 7.656, 8.715], [1.001, 9.245, 13.197], [5.653, 8.899, 6.288], [4.717, 10.113, 6.854], [10.487, 3.394, 6.795], [2.59, 3.42, 11.315], [3.698, 6.779, 12.439], [3.792, 6.304, 10.869], [4.74, 5.972, 24.507], [9.298, 4.852, 19.649], [5.417, 6.008, 19.088], [6.179, 9.475, 22.98], [10.27, 3.165, 19.074], [5.681, 2.333, 17.158], [0.71, 1.698, 15.694], [7.427, 0.793, 20.244], [2.16, 7.883, 20.268], [4.493, 6.194, 17.283], [8.745, 2.339, 20.283], [6.506, 5.822, 20.83], [2.299, 5.974, 24.456], [0.929, 2.474, 22.975], [9.991, 9.474, 24.507], [5.064, 0.725, 22.689], [1.482, 5.997, 20.838], [5.046, 2.672, 19.055], [5.293, 0.824, 14.61], [10.313, 7.724, 22.692], [5.116, 9.159, 19.387], [5.066, 7.723, 22.694], [1.499, 7.743, 18.484], [10.315, 4.225, 22.691], [9.887, 0.993, 16.813], [2.299, 2.475, 24.448], [4.132, 7.385, 19.883], [8.845, 4.223, 24.084], [6.182, 2.474, 22.985], [7.683, 4.186, 20.438], [9.991, 5.974, 24.507], [6.472, 0.405, 16.98], [8.054, 0.243, 18.353], [5.065, 4.223, 22.693], [2.34, 0.722, 22.493], [1.402, 4.162, 18.668], [0.93, 5.975, 22.981], [2.299, 9.478, 24.454], [3.593, 4.222, 24.081], [7.55, 2.477, 24.463], [7.593, 4.22, 22.5], [6.25, 2.51, 20.759], [2.345, 4.196, 20.34], [6.067, 7.694, 16.408], [7.592, 0.729, 22.5], [1.02, 2.58, 20.846], [7.592, 7.724, 22.499], [4.74, 9.473, 24.504], [3.593, 0.722, 24.079], [0.486, 1.085, 18.643], [6.179, 5.973, 22.983], [3.254, 9.788, 19.848], [3.594, 7.722, 24.082], [7.549, 9.477, 24.454], [6.513, 9.528, 20.819], [2.343, 4.226, 22.494], [0.923, 9.461, 20.852], [8.844, 7.723, 24.083], [9.993, 2.473, 24.504], [10.313, 0.723, 22.689], [7.095, 9.301, 15.787], [0.463, 4.617, 13.941], [4.74, 2.471, 24.507], [3.252, 2.101, 19.668], [5.699, 0.706, 19.091], [1.816, 0.718, 20.164], [7.55, 5.975, 24.456], [6.595, 4.249, 18.646], [6.46, 7.658, 18.506], [2.342, 7.724, 22.498], [0.93, 9.474, 22.979], [8.845, 0.724, 24.083], [5.009, 9.446, 17.395], [6.754, 5.842, 15.901], [8.989, 7.71, 19.939], [7.37, 3.674, 16.446], [4.185, 4.477, 19.673], [7.998, 1.346, 15.861], [2.714, 7.457, 16.751], [6.129, 3.425, 14.642], [4.521, 5.094, 15.151], [9.295, 2.918, 17.372], [3.958, 8.356, 12.528], [7.578, 6.019, 12.931], [9.907, 9.735, 15.369], [1.177, 2.546, 13.819], [9.767, 1.461, 13.176], [8.152, 10.5, 14.104], [3.7, 9.722, 14.048], [4.478, 7.913, 15.277]]}, "structure_after_r2SCAN": {"cell_angstrom": [10.5, 10.5, 30.0], "elements": "Si O O O O O O O O O Si O Si O O Si Si Si O O O O Si O O O O O Si O O Si O O O Si Si O O O O O O O O Si O Si O O Si Si Si O Si Si Si Si O O Si O O Si O O O Si O O Si O O O Hf Hf Hf O O Hf Hf O O O O Hf O O O Hf O O Hf O O O Hf O O Hf Hf Hf O Hf O O O O Hf O Hf O O O Hf Hf O O O O Hf O Hf O Hf O O O O Hf O O O O O O O Hf O O O O Hf Hf O O Rb Sm O O Sm O Sm O O Rb O Sm O Sm Sm O", "tags": "101111111000101100001001001001001111110001001000101111111000110011000111211211111111222211121212121221211221222221112122212122121222112111211222111111111111111111", "positions_angstrom": [[3.63, 2.208, 11.673], [1.604, 3.578, 8.903], [8.025, 9.581, 9.942], [1.87, 8.874, 10.647], [0.31, 5.103, 10.628], [7.87, 0.791, 11.888], [7.5, 8.874, 12.65], [5.028, 2.632, 12.378], [5.732, 10.0, 10.939], [5.848, 6.997, 9.265], [1.526, 3.075, 7.37], [8.261, 9.441, 5.638], [9.602, 1.342, 11.5], [1.726, 1.472, 7.304], [2.239, 6.534, 12.979], [1.362, 6.054, 14.276], [8.939, 3.014, 6.284], [4.393, 4.19, 7.312], [9.164, 0.213, 7.761], [5.529, 4.785, 6.253], [4.117, 1.498, 10.229], [5.599, 0.946, 6.467], [9.341, 0.075, 6.144], [0.412, 7.337, 14.801], [7.541, 5.536, 7.823], [2.897, 3.779, 6.706], [2.852, 1.176, 12.631], [0.413, 10.182, 5.882], [8.28, 0.438, 9.082], [2.421, 5.838, 15.5], [4.138, 5.215, 8.544], [7.196, 8.347, 6.271], [0.297, 2.554, 11.195], [2.104, 9.262, 15.508], [0.634, 7.154, 9.068], [0.687, 8.958, 14.785], [1.834, 8.257, 9.151], [4.86, 5.948, 13.179], [1.435, 9.415, 8.122], [3.192, 10.084, 6.234], [8.231, 4.339, 5.581], [10.301, 10.358, 11.195], [5.116, 2.912, 8.007], [6.744, 0.899, 8.797], [8.581, 6.591, 9.868], [7.1, 5.345, 6.263], [7.702, 2.66, 7.308], [7.386, 6.855, 8.766], [10.273, 7.637, 11.509], [7.171, 6.848, 5.583], [1.175, 3.695, 10.481], [4.275, 6.566, 9.39], [0.606, 9.057, 11.663], [8.98, 1.612, 9.911], [5.052, 0.307, 9.784], [10.195, 6.576, 10.266], [7.32, 9.826, 11.413], [1.708, 10.411, 6.866], [7.702, 8.119, 7.8], [9.097, 1.572, 5.493], [5.168, 2.481, 14.044], [3.746, 3.061, 14.609], [4.488, 10.1, 8.463], [6.295, 1.896, 7.605], [3.278, 7.664, 8.711], [1.005, 9.314, 13.208], [5.653, 8.899, 6.288], [4.717, 10.113, 6.854], [10.487, 3.394, 6.795], [2.62, 3.479, 11.295], [3.765, 6.836, 12.426], [3.767, 6.318, 10.863], [4.89, 6.131, 24.62], [9.416, 4.978, 19.729], [5.547, 6.142, 19.208], [6.328, 9.634, 23.093], [10.413, 3.307, 19.184], [5.79, 2.433, 17.23], [0.859, 1.74, 15.751], [7.558, 0.937, 20.385], [2.276, 8.039, 20.399], [4.663, 6.297, 17.365], [8.872, 2.48, 20.372], [6.641, 5.967, 20.928], [2.448, 6.133, 24.569], [1.078, 2.633, 23.088], [10.14, 9.633, 24.62], [5.214, 0.884, 22.802], [1.621, 6.143, 20.956], [5.17, 2.807, 19.142], [5.582, 0.923, 14.411], [10.462, 7.883, 22.805], [5.232, 9.299, 19.493], [5.215, 7.882, 22.806], [1.516, 7.936, 18.653], [10.464, 4.384, 22.804], [10.049, 1.101, 16.922], [2.448, 2.633, 24.561], [4.216, 7.519, 19.915], [8.994, 4.382, 24.197], [6.331, 2.633, 23.098], [7.808, 4.323, 20.544], [10.14, 6.132, 24.62], [6.65, 0.513, 17.164], [8.218, 0.354, 18.499], [5.214, 4.382, 22.806], [2.49, 0.881, 22.606], [1.54, 4.326, 18.784], [1.079, 6.134, 23.094], [2.448, 9.637, 24.566], [3.742, 4.38, 24.194], [7.699, 2.636, 24.576], [7.742, 4.378, 22.613], [6.377, 2.655, 20.863], [2.483, 4.342, 20.457], [6.179, 7.802, 16.51], [7.742, 0.888, 22.613], [1.15, 2.732, 20.946], [7.741, 7.883, 22.612], [4.889, 9.632, 24.617], [3.742, 0.881, 24.191], [0.649, 1.209, 18.733], [6.328, 6.132, 23.096], [3.392, 9.931, 19.993], [3.743, 7.881, 24.195], [7.698, 9.636, 24.566], [6.62, 9.678, 20.935], [2.492, 4.384, 22.607], [1.053, 9.628, 20.978], [8.993, 7.882, 24.196], [10.142, 2.631, 24.617], [10.462, 0.882, 22.802], [7.19, 9.432, 15.937], [0.516, 4.742, 13.954], [4.889, 2.63, 24.62], [3.393, 2.243, 19.78], [5.856, 0.845, 19.196], [1.957, 0.864, 20.279], [7.699, 6.134, 24.568], [6.718, 4.378, 18.744], [6.576, 7.796, 18.604], [2.491, 7.882, 22.611], [1.079, 9.633, 23.092], [8.994, 0.882, 24.196], [5.101, 9.591, 17.502], [6.911, 6.009, 15.914], [9.154, 7.851, 19.987], [7.546, 3.809, 16.519], [4.319, 4.614, 19.782], [8.13, 1.466, 16.023], [2.786, 7.56, 16.902], [6.308, 3.518, 14.591], [4.647, 5.197, 15.184], [9.52, 3.031, 17.447], [4.038, 8.411, 12.466], [7.774, 6.097, 13.046], [9.99, 9.829, 15.441], [1.276, 2.618, 13.82], [9.771, 1.563, 13.147], [8.13, 10.648, 14.158], [3.857, 9.797, 14.059], [4.613, 7.976, 15.33]]}, "notes_on_the_results": {"known_limit": "Where our DFT code holds a lanthanide's 4f shell in the core, it uses pslibrary's PAW files with an added f projector. That projector was set by agreement with VASP, so a repeat in VASP isn't wholly independent. "}, "run_times": ["melt and quench of 2 cells with the learned potential PET-MAD, 64 runs (162 atoms): 2,104 to 6,999 s each on 4 vCPUs (AMD EPYC, Intel Xeon).", "r²SCAN relaxation in our DFT code, 127 runs (162 atoms): 196 to 1,359 s each on 16 vCPUs (AMD EPYC, Intel Xeon).", "HSE06 single point in our DFT code, 4 runs (162 atoms): 490 to 1,117 s each on 16 vCPUs (AMD EPYC, Intel Xeon)."]}